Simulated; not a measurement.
{"formula": "Pr2NCl3", "space_group": "Ibam", "property": "Seebeck coefficient against doping and temperature", "of": {"carriers": "holes"}, "method": {"name": "Boltzmann equation at a constant relaxation time, on HSE06's bands without spin–orbit coupling, as our own script fitted them to its levels and r²SCAN's", "program": "Our DFT code and BoltzTraP2 26.3.1", "known_error": "In our only tests with gaps over 1 eV in r²SCAN, on three oxides and TiCoSb, whose gaps reach 2.2 eV, it fell short of all 14 measured coefficients, typically by a third. Those tests were with spin–orbit coupling."}, "notes": ["BoltzTraP2 interpolated the bands from 243 k-points that symmetry leaves distinct, and misses further points near the edges by about 2 meV.", "Each mass is that of one parabolic band with as many holes and the same conductivity or Seebeck coefficient.", "The values without an axis are for grains of all orientations side by side.", "While one sign of carrier conducts, the coefficient depends on how the relaxation time changes with energy, and not on its length. The second set of values has scattering in proportion to the density of states, which in doped crystals missed measurements by more, nearly always falling short, and sometimes had the wrong sign.", "Doping only moves the Fermi level in the static crystal's bands, which is crude at 10²¹ per cm³. Phonon drag and polarons are left out, and whether the crystal can be so doped or so heated isn't calculated.", "The remaining notes are on the crystal's structure and ground state.", "Pr is calculated as trivalent, with its 4f electrons held in the core, so their moment and levels are left out. Its PAW file is pslibrary's, regenerated with an added f projector that was set by agreement with VASP.", "The gap in r²SCAN is usually too narrow, but the 4f levels that are left out, above all Pr's and Tb's, can really lie inside a wide gap, and make the real one narrower still."], "caution": "Some of these results are doubtful; see the notes after them.", "values": {"net_doping_per_cm3": [1e+18, 1e+19, 1e+20, 1e+21], "seebeck_coefficient_microvolt_per_K": {"300 K": [719, 521, 323, 135], "600 K": [781, 583, 384, 187], "900 K": [811, 613, 414, 215]}, "seebeck_coefficient_with_scattering_by_density_of_states_microvolt_per_K": {"300 K": [680, 482, 285, 99], "600 K": [750, 552, 354, 160], "900 K": [788, 590, 392, 195]}, "seebeck_coefficient_by_axis_microvolt_per_K": {"a": {"300 K": [752, 554, 358, 176], "600 K": [816, 617, 419, 218], "900 K": [830, 632, 433, 231]}, "b": {"300 K": [745, 547, 348, 151], "600 K": [801, 602, 404, 205], "900 K": [831, 633, 434, 236]}, "c": {"300 K": [707, 508, 311, 119], "600 K": [764, 566, 367, 170], "900 K": [797, 599, 400, 202]}}, "conductivity_over_relaxation_time_1e18_per_ohm_m_s": {"300 K": [0.0098, 0.098, 0.98, 9.3], "600 K": [0.0081, 0.081, 0.8, 7.5], "900 K": [0.0065, 0.065, 0.64, 6.0]}, "conductivity_over_relaxation_time_by_axis_1e18_per_ohm_m_s": {"a": {"300 K": [0.0047, 0.047, 0.48, 5.3], "600 K": [0.0053, 0.053, 0.53, 5.4], "900 K": [0.0048, 0.048, 0.48, 4.7]}, "b": {"300 K": [0.0039, 0.039, 0.39, 4.3], "600 K": [0.0038, 0.038, 0.38, 3.7], "900 K": [0.0034, 0.034, 0.33, 3.2]}, "c": {"300 K": [0.021, 0.21, 2.1, 18], "600 K": [0.015, 0.15, 1.5, 13], "900 K": [0.011, 0.11, 1.1, 10]}}, "fermi_level_below_the_valence_band_top_eV": {"300 K": [-0.16, -0.1, -0.03, 0.05], "600 K": [-0.36, -0.25, -0.12, 0.01], "900 K": [-0.59, -0.41, -0.23, -0.04]}, "conductivity_mass_in_electron_masses": {"300 K": [2.9, 2.9, 2.9, 3.0], "600 K": [3.5, 3.5, 3.5, 3.8], "900 K": [4.3, 4.3, 4.4, 4.7]}, "seebeck_mass_in_electron_masses": {"300 K": [5.7, 5.7, 5.7, 5.3], "600 K": [4.6, 4.6, 4.6, 4.3], "900 K": [3.9, 3.9, 3.9, 3.7]}, "highest_power_factor_over_relaxation_time_1e10_W_per_m_K2_s": {"300 K": 18, "600 K": 26, "900 K": 28}, "doping_at_that_power_factor_per_cm3": {"300 K": 7e+20, "600 K": 1e+21, "900 K": 1e+21}, "seebeck_coefficient_at_that_power_factor_microvolt_per_K": {"300 K": 164, "600 K": 187, "900 K": 215}, "gap_of_these_bands_eV": 4.42}, "structure": {"cell": {"a": 6.882, "b": 13.656, "c": 6.196}, "sites": [["Pr", "8j", 0.1769, 0.0933, 0], ["N", "4a", 0, 0, 0.25], ["Cl", "4b", 0.5, 0, 0.25], ["Cl", "8j", 0.1805, 0.7987, 0]], "relaxed_in": "r²SCAN", "starting_structure": "a calculated one from the Materials Project"}, "ground_state": {"method": "r²SCAN", "program": "our DFT code", "energy_above_hull_meV_per_atom": 0, "magnetic_order_without_4f_moments": "none"}, "notes_on_the_results": {"notes": ["The bands are r²SCAN's, corrected by a fit to HSE06's own levels at 54 k-points. Near the edges the fit misses a point that is left out of it by about 3 meV, on average.", "The bands have a gap of 4.42 eV, against a gap of 3.73 eV in r²SCAN. The 4f electrons of Pr are held in the core. That leaves out their moments, which would scatter the carriers, and their levels, which may lie in the gap and trap them.", "Within 0.3 eV of their top, the valence bands have maxima at the zone-boundary point k = (0.5, 0.5, 0) (one valley), at Γ (one valley, 0.02 eV lower), at a point near k = (0, 0.99, 0.37) (2 valleys, 0.07 eV lower), at a point near k = (0, 0.01, 0.57) (2 valleys, 0.09 eV lower) and further off at other points. Here k is in the reciprocal axes of the conventional cell. Valleys with a barrier of under 15 meV between them count as one.", "These bands leave out spin–orbit coupling, which our DFT code can't give with the PAW files that we made to hold 4f in the core. It would change the coefficient wherever it splits or moves a band's edge. In VASP's r²SCAN, the bands have a gap of 3.72 eV with it, and a gap of 3.74 eV without.", "The highest power factor is sought among the dopings of 10¹⁷ to 10²¹ per cm³ that give the coefficient the carriers' own sign, and leave the Fermi level within 0.5 eV of the gap. At 600 and 900 K it is still rising at one of those limits."]}, "run_times": {"this_property": ["Our DFT code, r²SCAN single point with band energies, 4 runs (12 atoms, 32 k-points): from 12 s (bands at 2 k-points) to 22 s (bands at 30 k-points) on 4 vCPUs (Intel Xeon), summing to 63 s.", "Our DFT code, r²SCAN single point with band energies, 2 runs (12 atoms, 32 k-points): 7 s (bands at 129 k-points) and 15 s (bands at 98 k-points) on 16 vCPUs.", "Gaussian-process model of a hybrid's correction to the bands, 3 runs: 2 s each on 4 vCPUs (AMD EPYC), summing to 6 s.", "Our DFT code, HSE06 single point with band energies, 2 runs (12 atoms, 16 k-points, light settings): 2.3 min (bands at 20 k-points) and 2.5 min (bands at 28 k-points) on 16 vCPUs.", "BoltzTraP2, band interpolation and Boltzmann transport (12 atoms, 12 bands, 243 irreducible k-points): 6 s on 4 vCPUs (AMD EPYC).", "BoltzTraP2, band interpolation and search for valleys (12 atoms, 12 bands, 243 irreducible k-points): 3 s on 4 vCPUs (AMD EPYC).", "Together these used 88 vCPU-minutes."]}}